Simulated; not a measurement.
{"formula": "GdTi2O5", "space_group": "Pbam", "property": "altermagnetism and spin splitting", "method": {"name": "r²SCAN+U (U = 1.4 eV on Ti)", "program": "dft", "known_error": "Its classing of a given order agreed with a second analysis for all 137 antiferromagnets in our tests, so it is as sure as the calculated order and structure."}, "notes": ["These values belong to the calculated collinear order, which may well not be the real one, and another order would have others.", "The remaining notes are on the crystal's structure and ground state.", "In our tests on oxides, the gap in r²SCAN with a U missed measured ones by 0.5 eV on average, and was about as often too wide as too narrow.", "r²SCAN+U can choose the wrong magnetic order, or give one to a crystal that really has none."], "caution": "The crystal's structure or ground state is in some doubt; see the notes after the results.", "structure": {"cell": {"a": 7.611, "b": 8.592, "c": 5.857}, "sites": [["Gd", "4g", 0.1439, 0.331, 0], ["Ti", "4e", 0, 0, 0.2474], ["Ti", "4h", 0.1161, 0.6456, 0.5], ["O", "4f", 0, 0.5, 0.2822], ["O", "4g", 0.1732, 0.0593, 0], ["O", "4h", 0.1633, 0.087, 0.5], ["O", "8i", 0.1088, 0.7905, 0.2501]], "relaxed_in": "r²SCAN+U (U = 1.4 eV on Ti)", "starting_structure": "a guess, made by putting other elements into another crystal's structure, and relaxing or resizing it with learned potentials"}, "values": {"is_altermagnet": false, "largest_spin_moment_within_a_sphere_μB": 6.88, "best_other_order_less_best_altermagnet_meV_per_magnetic_atom": 0.0}, "ground_state": {"method": "r²SCAN+U", "program": "dft", "energy_above_hull_meV_per_atom": 0, "magnetic_order": "antiferromagnetic", "kind_of_order_is_decided_in_this_method": false}, "notes_on_the_results": {"notes": ["In the calculated order, Ti spins are opposed in all of the Ti1–Ti1 pairs at 2.90 Å and in all at 2.96 Å. In the calculated order, Gd spins are opposed in all of the Gd–Gd pairs at 3.64 Å and in none at 4.05 Å. An element's sites are numbered as they come in the structure. The real crystal's pattern can be another.", "It isn't an altermagnet, since an inversion takes one spin's atoms to the other's, which makes the two spins' bands the same at every k-point. Of the orders that were searched, the best altermagnet lies within 1 meV per magnetic atom of it, which is too close to rank.", "The remaining notes are on the crystal's structure and ground state.", "The magnetic order is undecided, since the lowest states are too close to rank with confidence."]}}